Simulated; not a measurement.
{"series": "Ga adatoms on metals' hcp (10-10) faces", "what_changes": "the substrate's metal", "about": "These values are gathered from the members' own records, and the series may have further members that aren't given here. A pair of members is compared in the methods that have both. The methods disagree on it if two put it in opposite orders, each by more than any stated margin, and it's otherwise too close to tell if one is within that margin. Signs are counted likewise. A percentage is null where the mean size is within the margin. Agreement between methods doesn't show that they're right.", "quantities": [{"quantity": "barrier for hopping, in the easiest direction, in eV", "methods_and_checks": ["Plane-wave PAW in the DFT code. Sites and paths were searched on a learned potential that was corrected to each member's first method, and were converged in every semilocal one, while any hybrid's values are single points. A barrier for hopping is the highest saddle on the lowest route that was found from the adatom's lowest site to a copy of it, less that site's energy. On flat faces, mostly of metals, r²SCAN+rVV10's barriers have a median error of 26% against 87 measurements, which misses our mark of 20%."], "members": [{"member": "Co(10-10)", "RPBE": 0.183, "r²SCAN+rVV10": 0.169}, {"member": "Ru(10-10)", "note": "Its own record lists a doubt.", "PBEsol": 0.358, "r²SCAN+rVV10": 0.412, "RPBE": 0.321}], "agreement": {"margin": 0.02, "r²SCAN+rVV10 against RPBE": {"on_each_member's_sign": {"agree": 2, "disagree": 0}, "on_each_pair's_order": {"agree": 1, "disagree": 0}, "mean_difference": 0.0385, "mean_absolute_difference_as_percent_of_the_mean_size": 20.8, "mean_absolute_difference_in_changes_between_members_as_percent_of_their_mean_size": 76.1}}}, {"quantity": "adsorption energy, in eV", "methods_and_checks": ["Plane-wave PAW in the DFT code. Sites and paths were searched on a learned potential that was corrected to each member's first method, and were converged in every semilocal one, while any hybrid's values are single points. An adsorption energy is from the clean slab and the free atom, and is negative where the atom binds. Against 26 measured adsorption energies of metal atoms, nearly all on metals, r²SCAN+rVV10's median error is 26% (0.53 eV; always guessing the measured median gives 15%), and it binds too strongly in 21. That misses our mark of 10%."], "members": [{"member": "Co(10-10)", "RPBE": -3.058, "r²SCAN+rVV10": -3.794}, {"member": "Ru(10-10)", "note": "Its own record lists a doubt.", "PBEsol": -4.459, "r²SCAN+rVV10": -4.437, "RPBE": -3.525}], "agreement": {"margin": 0.02, "all methods": {"on_each_member's_sign": {"agree": 2, "disagree": 0}, "on_each_pair's_order": {"agree": 1, "disagree": 0}}, "r²SCAN+rVV10 against RPBE": {"on_each_member's_sign": {"agree": 2, "disagree": 0}, "on_each_pair's_order": {"agree": 1, "disagree": 0}, "mean_difference": -0.824, "mean_absolute_difference_as_percent_of_the_mean_size": 25.0, "mean_absolute_difference_in_changes_between_members_as_percent_of_their_mean_size": 37.7}}}]}